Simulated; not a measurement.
{"formula": "CrCo2Pd6", "space_group": "Fmmm", "property": "plasma frequency and Fermi velocity", "method": {"name": "r²SCAN", "program": "The DFT code and BoltzTraP2 26.3.1", "known_error": "In our tests on 28 metals, its plasma frequencies missed the measured ones by 13% in the median and were mostly too high, most of all in the magnets Fe and FeSn, at 1.7 and 2.6 times the measured."}, "notes": ["BoltzTraP2 interpolated the bands from 1781 irreducible k-points. The sums over the Fermi surface are at 300 K, without spin–orbit coupling. The plasma frequency is Drude's, unscreened. All electrons are taken to have one mean free path λ, which isn't calculated. Correlations that make electrons heavier are left out.", "These are the figures of the magnetic order that is given, and can change much with that order.", "The remaining notes are on the crystal's structure and ground state.", "r²SCAN puts the magnetic metals Cr, Fe and Co too low in energy beside many of their compounds, so one that has been made can seem unstable, most of all where that element is among its competing phases.", "r²SCAN can give a metal moments that are too large, or that the real one lacks, and can choose the wrong order."], "structure": {"cell": {"a": 3.872, "b": 11.254, "c": 11.66}, "sites": [["Cr", "4a", 0, 0, 0], ["Co", "8i", 0, 0, 0.3305], ["Pd", "8h", 0, 0.3411, 0], ["Pd", "16m", 0, 0.1581, 0.1675]], "relaxed_in": "r²SCAN", "starting_structure": "a calculated one from the Alexandria database"}, "values": {"plasma_frequency_eV": 5.43, "rms_fermi_velocity_1e5_m_per_s": 5.0, "resistivity_times_mean_free_path_1e-16_ohm_m2": 9.93, "lowest_plasma_frequency_eV": 5.04, "highest_plasma_frequency_eV": 5.67, "resistivity_times_mean_free_path_along_best_axis_1e-16_ohm_m2": 8.72, "resistivity_times_mean_free_path_along_worst_axis_1e-16_ohm_m2": 12.5, "spin_polarisation_of_current_percent": 26}, "ground_state": {"method": "r²SCAN", "program": "dft", "energy_above_hull_meV_per_atom": 16, "magnetic_order": "ferrimagnetic"}, "notes_on_the_results": {"notes": ["The plasma frequency is 5.67 eV along c, 5.56 along a and 5.04 along b, with a root mean square of 5.43.", "The resistivity times λ is 8.72 × 10⁻¹⁶ Ω m² along a, 9.30 along c and 12.5 along b, with a harmonic mean of 9.93.", "The mean plasma frequency is 4.31 eV for the majority spin and 3.30 eV for the minority spin, which add in squares. In these sums the two spins have 0.15 and 0.48 states per eV and atom, with root-mean-square velocities of 8.12 and 3.49 × 10⁵ m/s. With one relaxation time, the current's spin polarisation is 26%, in favour of the majority spin."]}, "run_times": {"this_property": ["r²SCAN single point with band energies, 11 runs (9 atoms, 648 k-points, spin-polarised): from 18 s (bands at 121 k-points) to 35 s (bands at 320 k-points) on 16 vCPUs (AMD EPYC), summing to 5.0 min.", "BoltzTraP2, band interpolation and Boltzmann transport, 4 runs (9 atoms, 15 bands): from 17 s (259 irreducible k-points) to 44 s (1,781 irreducible k-points) on 4 vCPUs (AMD EPYC), summing to 1.8 min.", "Together these used 86 vCPU-minutes."]}}